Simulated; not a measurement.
{"formula": "Zn3TeSe2", "space_group": "Cc", "property": "point defect", "of": {"defect": "Fe on Zn's site", "site": ["Zn", "4a", 0.0264, 0.4066, 0.0202]}, "method": {"name": "HSE06 supercell at one k-point, with the atoms held where r²SCAN+rVV10 left them after a search in PBEsol, and corrected for its size", "program": "VASP 6.6.1, with our DFT code for the band gap and the permittivities, and pydefect 0.10.1 for the correction", "known_error": "Twelve levels of V to Ni in five semiconductors, none an oxide or halide, lay 0.2 eV too near the valence band on average and up to 0.75."}, "notes": ["Where Fe has a partly filled d or f shell, its levels are less sure, since its structures and spins come from semilocal functionals, and a hybrid too can misplace such a shell.", "An electron that might trap itself beside it wasn't sought. Only the nearest neighbours are listed, so longer bonds may be left out.", "The remaining notes are on the crystal's structure and ground state.", "The gap in r²SCAN+rVV10 is typically 20 to 30% too narrow, by our tests.", "With spin–orbit coupling a gap in r²SCAN+rVV10 is usually too narrow, so it needn't be nearer the real one than the gap without."], "caution": "Some of these results are doubtful; see the notes after them.", "values": {"host_band_gap_eV": 2.27, "stable_charges": [1, 0], "transition_levels": [{"charges": "+1/0", "above_valence_band_eV": 0.11, "below_conduction_band_eV": 2.16}]}, "structure": {"cell": {"a": 7.088, "b": 12.278, "c": 7.086, "beta": 109.43}, "sites": [["Zn", "4a", 0, 0.0824, 0], ["Zn", "4a", 0.0215, 0.2409, 0.5016], ["Zn", "4a", 0.0264, 0.4066, 0.0202], ["Te", "4a", 0.3911, 0.0853, 0.1315], ["Se", "4a", 0.39, 0.2541, 0.6326], ["Se", "4a", 0.3912, 0.4172, 0.1319]], "relaxed_in": "r²SCAN+rVV10", "starting_structure": "a calculated one from the Alexandria database"}, "ground_state": {"method": "r²SCAN+rVV10", "program": "our DFT code", "energy_above_hull_meV_per_atom": 14, "magnetic_order": "none"}, "notes_on_the_results": {"notes": ["Charges from +2 to −2 were calculated, in a supercell of 48 atoms whose images lie 10.8 Å apart. There, at one mean-value k-point, away from Γ, VASP relaxed 27 defect structures with PBEsol, and then, with r²SCAN+rVV10, the best at each charge that the defect held. A relaxation stops, often at its first step in the second functional, once it is predicted to gain under 4 meV more in the first or 8 meV in the second, and that gain is counted. One that runs out of steps may have up to 50 meV left. The size correction (after Kumagai and Oba) uses a static permittivity of 9.8. Of three sites it is on the one that is lowest at a charge of 0, by 0.16 and 0.29 eV in PBEsol. Its other charges were started only there, and on another site its levels may differ.", "VASP then ran HSE06 on four of the defect's structures and on the perfect cell, with the atoms held. Those are the states that were stable in r²SCAN or might become so, with any other spin that lay lowest in PBEsol but that neither of the two could hold, and the hybrid hasn't tested any other charge. The valence-band top is the perfect cell's highest level, moved by r²SCAN's step from its k-point to the true top, and the gap of 2.3 eV is HSE06's by our DFT code. These values leave out spin–orbit coupling, which narrows the ground state's gap by 0.16 eV.", "As the Fermi level rises through the gap, the defect's charge goes from +1 to 0. (+1/0) lies 0.11 eV above the valence-band top and 2.16 eV below the conduction-band bottom. No negative state was found to be stable in the gap (though the crossing (0/−1) lies only 0.02 eV inside the conduction band).", "Counting from the valence-band top, the study from r²SCAN+rVV10's energies, in the same gap, has (+1/0) at 0.56 eV; (0/−1) at 1.97 eV.", "At a charge of 0, with four unpaired electrons and 96% of the atoms' spin on one Fe, it has 2 Se at 2.44 Å and 2 Te at 2.64 Å, where Zn had 2 Se at 2.44 Å and 2 Te at 2.61 Å. At a charge of +1, with five unpaired electrons and 85% of the atoms' spin on one Fe, it has 2 Se at 2.42 Å and 2 Te at 2.60 Å, where Zn had 2 Se at 2.44 Å and 2 Te at 2.61 Å.", "In HSE06 some of the charge is in a band at a charge of +2, so that state is left out.", "The level (+1/0) lies so near the valence-band top that the charge +1 may not be stable."]}, "run_times": {"this_property": ["Our DFT code, r²SCAN single point (12 atoms, 36 k-points): 19 s on 4 vCPUs (Intel Xeon Platinum 8259CL).", "Our DFT code, r²SCAN single point (12 atoms, 135 k-points): 13 s on 16 vCPUs (Intel Xeon).", "Our DFT code, r²SCAN single point with band energies (12 atoms, 36 k-points, bands at 64 k-points): 9 s on 16 vCPUs (AMD EPYC).", "Our DFT code, r²SCAN single point with band energies, 2 runs (12 atoms): 10 s (36 k-points, bands at 5 k-points) and 36 s (4×4×4 k-mesh, bands at 4 k-points) on 4 vCPUs.", "Our DFT code, HSE06 single point (12 atoms, 36 k-points): 76 s on 16 vCPUs (AMD EPYC).", "Our DFT code, r²SCAN DFPT Γ-point phonons, permittivity and Born charges with their ground state (12 atoms, 60 k-points, 6×6×6 k-mesh for the density and further k-points of its own for the field's response): 10 s on one H100 GPU.", "pydefect, finite-size charge corrections, 29 runs: 2 to 3 s each on 4 vCPUs, summing to 72 s.", "Its runs, timed or not, include those on the perfect crystal, and the semilocal search for the defect's structures."]}}